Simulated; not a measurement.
{"formula": "YAgSe2", "space_group": "P-3m1", "property": "spin–orbit splittings at the band edges", "method": {"name": "r²SCAN with spin–orbit coupling", "program": "dft", "known_error": "In our tests on 11 semiconductors with no atom heavier than tellurium, r²SCAN's split-off energies were typically 5% under the measured ones (in Carrier and Wei, arXiv:cond-mat/0403409), while its gaps are usually too narrow, and its spin splittings have had only one test against measurement (Sakano et al., arXiv:1205.3005)."}, "notes": ["The bands, and so the gap, were made self-consistent with spin–orbit coupling, with no atom moved.", "The crystal has an inversion, which with time reversal keeps every level twofold, so no band's spins are split.", "The remaining notes are on the crystal's structure and ground state.", "r²SCAN puts Cu's and Ag's filled d levels too high, so such a compound's gap is typically 0.6 to 1.1 eV too narrow, and can close."], "caution": "The crystal's structure or ground state is in some doubt; see the notes after the results.", "values": {"r²SCAN_gap_without_the_coupling_eV": 1.49, "r²SCAN_gap_with_the_coupling_eV": 1.38, "valence_top_at": "A", "conduction_bottom_at": "L", "valence_spin_splitting_meV": 0, "valence_spin_splitting_coefficient_α_eV_Å": 0, "conduction_spin_splitting_meV": 0, "conduction_spin_splitting_coefficient_α_eV_Å": 0}, "structure": {"cell": {"a": 4.077, "c": 6.702}, "sites": [["Ag", "1a", 0, 0, 0], ["Y", "1b", 0, 0, 0.5], ["Se", "2d", "1/3", "2/3", 0.2544]], "relaxed_in": "r²SCAN", "starting_structure": "a calculated one from the Alexandria database"}, "ground_state": {"method": "r²SCAN", "program": "dft", "energy_above_hull_meV_per_atom": 25, "magnetic_order": "none"}, "notes_on_the_results": {"notes": ["Without the coupling, neither edge is a threefold level that lies clear of the other bands, so no split-off energy is given.", "The remaining notes are on the crystal's structure and ground state.", "The crystal lies 25 meV per atom above another structure of this formula, one built by analogy with a form of YAgTe₂, in space group P-42_1m.", "Another structure of this formula, one from the Materials Project in space group P2_12_12_1, lies 15 meV per atom below the crystal."]}, "run_times": {"this_property": ["r²SCAN+SOC single point with band energies (4 atoms, 144 k-points, with a search for the band edges over many further k-points): 5 s on 16 vCPUs (AMD EPYC)."]}}